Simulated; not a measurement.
{"formula": "Rb2ZrW3O12", "space_group": "R-3m", "property": "effective masses", "method": {"name": "r²SCAN without spin–orbit coupling or phonons, as the bare bands' conductivity masses, averaged over each edge's carriers at 300 K", "program": "The DFT code and BoltzTraP2 26.3.1", "known_error": "In our tests against HSE06 with spin–orbit coupling, r²SCAN's mean masses were 8% off for the electrons of 12 semiconductors and 13% off for the holes of nine, which were mostly too light."}, "notes": ["A carrier's mass is the harmonic mean over directions.", "The distance to the next band is the least at one k-point, among the states within 0.1 eV of the edge.", "Spin–orbit coupling on its heavy atoms can change the masses markedly.", "Values are capped at 50 mₑ. A heavier mass is only rough, and the interpolation's noise can make it far too light.", "Coordinates of k are in the reciprocal axes of the conventional cell.", "The remaining notes are on the crystal's structure and ground state.", "The gap in r²SCAN is typically 20 to 30% too narrow, by our tests.", "With spin–orbit coupling a gap in r²SCAN is usually too narrow, so it needn't be nearer the real one than the gap without."], "caution": "The crystal's structure or ground state is in some doubt; see the notes after the results.", "structure": {"cell": {"a": 7.311, "c": 18.292}, "sites": [["Rb", "6c", 0, 0, 0.3689], ["Zr", "3a", 0, 0, 0], ["W", "9d", 0.5, 0, 0.5], ["O", "18h", 0.1229, 0.8771, 0.1835], ["O", "18h", 0.1334, 0.8666, 0.9334]], "relaxed_in": "r²SCAN", "starting_structure": "a calculated one from the Alexandria database"}, "values": {"electron_mass_mₑ": 1.5, "electron_masses_by_direction_mₑ": {"in the ab plane": 0.99, "along c": "over 50"}, "electron_density_of_states_mass_mₑ": 5.5, "effective_density_of_conduction_states_at_300_K_per_cm3": 3.2e+20, "conduction_bottom_at": "Γ", "distance_to_the_next_conduction_band_eV": 0.0, "hole_mass_mₑ": 2.9, "hole_masses_by_direction_mₑ": {"in the ab plane": 4.7, "along c": 1.6}, "hole_density_of_states_mass_mₑ": 11, "effective_density_of_valence_states_at_300_K_per_cm3": 8.5e+20, "valence_top_at": "near k = (0.28, 0, 1.44)", "distance_to_the_next_valence_band_eV": 0.0}, "ground_state": {"method": "r²SCAN", "program": "dft", "energy_above_hull_meV_per_atom": 20, "magnetic_order": "none"}, "notes_on_the_results": {"notes": ["Electrons, whose edge lies at Γ: 0.99 mₑ in the ab plane and 69 along c, with a harmonic mean of 1.47. Their density-of-states mass, with all bands and valleys, is 5.50 mₑ. Two bands meet at the edge, to within 5 meV.", "The remaining notes are on the crystal's structure and ground state.", "Another structure of this formula, one built by analogy with a form of Rb₂MnW₃O₁₂, in space group C2, lies 19 meV per atom below the crystal."]}, "run_times": {"this_property": ["r²SCAN single point with band energies, 3 runs (18 atoms, 50 k-points): from 9 s (bands at 1 k-point) to 24 s (bands at 32 k-points) on 4 vCPUs (Intel Xeon), summing to 47 s.", "r²SCAN single point with band energies, 4 runs (18 atoms, 50 k-points): from 9 s (bands at 258 k-points) to 53 s (bands at 320 k-points) on 16 vCPUs, summing to 2.0 min.", "BoltzTraP2, band interpolation and Boltzmann transport (18 atoms, 10 bands, 457 irreducible k-points): 14 s on 4 vCPUs (AMD EPYC).", "Together these used 36 vCPU-minutes."]}}